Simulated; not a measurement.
{"formula": "Fe3Pt", "space_group": "Immm", "property": "magnetic moments under pressure", "method": {"name": "r²SCAN, from cells of slightly less and more volume with the shape and atoms relaxed, at 0 K", "program": "dft", "known_error": "In our tests of r²SCAN on three strongly magnetic metals, the net moment's fall with pressure was within 12% of the measured one in two of them, but three times too small in YFe₂, and in 29 crystals whose d ln m/d ln V was 1 or more, another meta-GGA found no magnetic order in half, and typically differed by a factor of two in the rest."}, "notes": ["The values leave out spin–orbit coupling.", "The remaining notes are on the crystal's structure and ground state.", "r²SCAN puts the magnetic metals Cr, Fe and Co too low in energy beside many of their compounds, so one that has been made can seem unstable, most of all where that element is among its competing phases.", "r²SCAN can give a metal moments that are too large, or that the real one lacks, and can choose the wrong order."], "caution": "The crystal's structure or ground state is in some doubt; see the notes after the results.", "structure": {"cell": {"a": 2.898, "b": 4.236, "c": 8.413}, "sites": [["Fe", "2a", 0, 0, 0], ["Fe", "4j", 0.5, 0, 0.2412], ["Pt", "2c", 0.5, 0.5, 0]], "relaxed_in": "r²SCAN", "starting_structure": "a calculated one from the Alexandria database"}, "values": {"log_moment_slope_with_log_volume": 0.4, "hydrostatic_bulk_modulus_GPa": 197}, "ground_state": {"method": "r²SCAN", "program": "dft", "energy_above_hull_meV_per_atom": 31, "magnetic_order": "ferromagnetic"}, "notes_on_the_results": {"notes": ["With 2% less and more volume (steps of 0.02 in ln V), and the shape and atoms relaxed, in the same magnetic order, the pressure changes by +4.15 and −3.73 GPa, which is a bulk modulus of 197 GPa. Each 1% of volume changes a by 0.26%, b by 0.36% and c by 0.38%.", "The integral of the spin density's size, which is 2.51 μB per atom, changes by −0.79% when squeezed and by +0.83% when stretched, so d ln m/d ln V is 0.40. The net moment changes by −0.052 and +0.060 μB per formula unit.", "The remaining notes are on the crystal's structure and ground state.", "The crystal lies 31 meV per atom above another structure of this formula, one from Alexandria in space group Pm-3n."]}, "run_times": {"this_property": ["r²SCAN relaxation in a fixed cell, 8 runs (4 atoms, 4,096 k-points, spin-polarised): from 18 s (1 step) to 28 s (3 steps) on 16 vCPUs (AMD EPYC), summing to 3.0 min."]}}